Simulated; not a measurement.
{"formula": "ScIr2", "space_group": "Fd-3m", "property": "relaxed structure and ground state", "method": {"name": "optB88-vdW", "program": "VASP 6.6.1", "in_general": "The crystal is relaxed with density functional theory in VASP, a plane-wave PAW code, using optB88-vdW, a nonlocal van der Waals functional, with spin. DFT starts from a learned potential's guess (PET-MAD or PET-OMat) where that lies near the starting structure, and from the starting structure too where the guess goes far. A few collinear magnetic orders are tried wherever a moment survives, and the relaxation keeps the starting symmetry unless such an order lowers it. All this is at 0 K, for perfectly ordered crystals, without zero-point energy, spin–orbit coupling or a Hubbard U. VASP gives the energies, forces and stresses, and our own optimiser moves the atoms and the cell, with the stress corrected for the finite cutoff."}, "structure": {"origin_choice": 2, "cell": {"a": 7.4}, "sites": [["Sc", "8a", 0.125, 0.125, 0.125], ["Ir", "16d", 0.5, 0.5, 0.5]], "relaxed_in": "optB88-vdW", "starting_structure": "a measured one from the Crystallography Open Database", "before_relaxation": {"space_group": "Fd-3m", "origin_choice": 2, "cell": {"a": 7.348}, "sites": [["Sc", "8a", 0.125, 0.125, 0.125], ["Ir", "16d", 0.5, 0.5, 0.5]]}}, "values": {"volume_Å3_per_atom": 16.88, "density_g_per_cm3": 14.08, "formation_energy_eV_per_atom": -0.792, "band_gap_eV": 0.0, "magnetic_order": "none"}, "measured": ["Measured at an unlisted temperature: a = 7.348 Å (Compton and Matthias, Acta Crystallographica 12, 651, 1959; COD 2310175). The relaxed volume is 2.1% larger."], "notes_on_the_results": {"notes": ["Relaxed ScIr₂: space group Fd-3m, 6 atoms in the primitive cell, 16.88 Å³ per atom, 14.08 g/cm³", "Neighbours: Sc has 12 Ir at 3.07 Å and 4 Sc at 3.20 Å. Ir has 6 Ir at 2.62 Å and 6 Sc at 3.07 Å [icosahedron].", "Formation energy: −0.792 eV per atom, from hcp Sc (space group P6_3/mmc) and fcc Ir (space group Fm-3m).", "Magnetism: no moments. No lower state came from starting with parallel or opposed spins.", "Band gap (optB88-vdW): none, so it is a metal. The density of states at the Fermi level, averaged over about 0.1 eV, is 0.60 per eV per atom."]}, "run_times": {"this_calculation": ["VASP, optB88-vdW single point, 9 runs: from 19 s (6 atoms, 6×6×6 k-mesh, light settings) to 3.2 min (12 atoms, 108 k-points, spin-polarised, light settings) on 16 vCPUs, summing to 9.3 min.", "The learned potential PET-OMat, finite-difference Hessian to precondition DFT's relaxation (6 atoms): 12 s on 4 vCPUs (AMD EPYC).", "VASP, optB88-vdW relaxation (6 atoms, 6×6×6 k-mesh, 3 steps): 56 s on 16 vCPUs (AMD EPYC).", "VASP, optB88-vdW single point with band energies (6 atoms, 432 k-points, bands at 45 k-points): 48 s on 16 vCPUs (AMD EPYC).", "Together these used 3.0 vCPU-hours."]}}